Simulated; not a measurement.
{"formula": "Ce(AsO4)F", "space_group": "Pnma", "property": "spin–orbit splittings at the band edges", "method": {"name": "r²SCAN with spin–orbit coupling", "program": "dft", "known_error": "In our tests on 11 semiconductors with no atom heavier than tellurium, r²SCAN's split-off energies were typically 5% under the measured ones (in Carrier and Wei, arXiv:cond-mat/0403409), while its gaps are usually too narrow, and its spin splittings have had only one test against measurement (Sakano et al., arXiv:1205.3005)."}, "notes": ["The bands, and so the gap, were made self-consistent with spin–orbit coupling, with no atom moved.", "The crystal has an inversion, which with time reversal keeps every level twofold, so no band's spins are split.", "The remaining notes are on the crystal's structure and ground state.", "The gap in r²SCAN is typically 20 to 30% too narrow, by our tests."], "values": {"r²SCAN_gap_without_the_coupling_eV": 1.85, "r²SCAN_gap_with_the_coupling_eV": 1.74, "valence_top_at": "Γ", "conduction_bottom_at": "Γ", "valence_spin_splitting_meV": 0, "valence_spin_splitting_coefficient_α_eV_Å": 0, "conduction_spin_splitting_meV": 0, "conduction_spin_splitting_coefficient_α_eV_Å": 0}, "structure": {"cell": {"a": 8.727, "b": 7.115, "c": 6.642}, "sites": [["Ce", "4c", 0.0462, 0.25, 0.1487], ["As", "4c", 0.3975, 0.25, 0.8238], ["O", "4c", 0.0213, 0.25, 0.4843], ["O", "4c", 0.2154, 0.25, 0.8995], ["O", "8d", 0.0703, 0.5679, 0.1639], ["F", "4c", 0.2923, 0.25, 0.2984]], "relaxed_in": "r²SCAN", "starting_structure": "a measured one from the Crystallography Open Database"}, "ground_state": {"method": "r²SCAN", "program": "dft", "energy_above_hull_meV_per_atom": 0, "magnetic_order": "none"}, "notes_on_the_results": {"notes": ["Without the coupling, neither edge is a threefold level that lies clear of the other bands, so no split-off energy is given."]}, "run_times": {"this_property": ["r²SCAN+SOC single point with band energies (28 atoms, 24 k-points, with a search for the band edges over many further k-points): 8.6 min on 16 vCPUs (AMD EPYC)."]}}